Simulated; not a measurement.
{"formula": "CoIrS4", "space_group": "P2_1/c", "property": "a calculation that gave no result", "of": {"calculation": "magnetocrystalline anisotropy", "settings": {"functional": "r2SCAN", "self-consistent": false}}, "method": {"name": "magnetocrystalline anisotropy, for the crystal as relaxed in r²SCAN", "program": "dft"}, "notes": ["The remaining notes are on the crystal's structure and ground state.", "Without a U, r²SCAN can turn an insulating sulfide or selenide with moments into a metal, as r²SCAN did GaV₄S₈ in our tests, though most such metals had no gap in HSE06 either.", "r²SCAN can give a metal moments that are too large, or that the real one lacks, and can choose the wrong order."], "structure": {"cell": {"a": 5.655, "b": 5.635, "c": 5.634, "beta": 89.89}, "sites": [["Co", "2a", 0, 0, 0], ["Ir", "2d", 0.5, 0, 0.5], ["S", "4e", 0.1072, 0.11, 0.389], ["S", "4e", 0.3836, 0.613, 0.3871]], "relaxed_in": "r²SCAN", "starting_structure": "a calculated one from the Alexandria database"}, "ground_state": {"method": "r²SCAN", "program": "dft", "energy_above_hull_meV_per_atom": 20, "magnetic_order": "ferromagnetic"}, "notes_on_the_results": {"notes": ["The anisotropy is not settled, since spin–orbit coupling cants the spins or mixes the levels too strongly for second variation to hold. Second variation gives K = 0.71 MJ/m³, which isn't given as a value. Spin–orbit coupling is added to the collinear state by second variation. In r²SCAN the spin moments within atomic spheres are Co 1.68, Ir 0.07, S1 0.03, S2 0.03 μB. The net spin moment gives μ₀M = 0.25 T. The finest k-mesh has 6,048 points, with 106 empty bands and a smearing of 0.1 eV."]}, "run_times": {"this_calculation": ["r²SCAN single point with force-theorem magnetic anisotropy, 3 runs (12 atoms, 224 k-points, spin-polarised): from 62 s to 8.5 min (6,048-point k-mesh for the non-self-consistent bands) on 16 vCPUs (AMD EPYC), summing to 16 min.", "pymatgen, Ewald sums of magnetic dipoles: 1 s on 4 vCPUs (Intel Xeon).", "Together these used 4.3 vCPU-hours."]}}